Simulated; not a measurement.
{"formula": "Mg3WO6", "space_group": "R-3", "property": "doping limits", "method": {"name": "r²SCAN supercells of the charged native defects, at one k-point, corrected for their size, and set against HSE06's band edges", "program": "VASP 6.6.1, with our DFT code for the band edges and the permittivity, and pydefect 0.10.1 for the correction", "known_error": "Where two crystals' limits differed by 0.75 eV or more, the one with the lower value had reached the higher measured carrier density in 26 of 26 p-type pairs, mostly against three oxides, and 36 of 47 n-type ones, and in wide gaps the limits can be too hopeful by 0.7 eV or more."}, "notes": ["The limits are from vacancies of Mg, W and O; the vacancy of a whole WO₆ ion; interstitial Mg, W and O; the antisites O on Mg, O on W, Mg on O, W on O, W on Mg and Mg on W. Net charges are in brackets, with any spin. With its electrons paired, each is taken at its usual charges, or, if it has none, at growing charges of both signs, up to one that is too great for it, and beyond 4 only as far as its ions' full charges lead. Unpaired electrons are tried where one of those states has a level for them. A listed state needn't be the defect's stable one anywhere in the gap, and at a high charge may include carriers that the host traps beside it. No molecular ion was calculated as an interstitial. The supercell has 80 atoms, and its images lie 10.2 Å apart. There, at one mean-value k-point, away from Γ, VASP relaxed 106 defect structures with PBEsol, and then, with r²SCAN, each defect's best at each charge that it held. A relaxation stops, often at its first step in the second functional, once it is predicted to gain under 4 meV more in the first or 8 meV in the second, and that gain is counted. One that runs out of steps may have up to 50 meV left. The size correction (after Kumagai and Oba) uses a static permittivity of 15 to 22 by axis.", "A limit is the Fermi level at which the first of these native defects costs nothing, and says nothing of whether a dopant dissolves or is shallow.", "The remaining notes are on the crystal's structure and ground state.", "In a wide-gap oxide of Ti, V, Nb, Ta, Mo or W, the gap in r²SCAN is typically 0 to 15% below the measured edge of absorption, by our tests.", "With spin–orbit coupling a gap in r²SCAN is usually too narrow, so it needn't be nearer the real one than the gap without."], "caution": "Some of these results are doubtful; see the notes after them.", "structure": {"cell": {"a": 8.619, "c": 10.155}, "sites": [["Mg", "18f", 0.0423, 0.2698, 0.2075], ["W", "3a", 0, 0, 0], ["W", "3b", 0, 0, 0.5], ["O", "18f", 0.0211, 0.1862, 0.8859], ["O", "18f", 0.0248, 0.1979, 0.3974]], "relaxed_in": "r²SCAN", "starting_structure": "a calculated one from the Alexandria database"}, "values": {"host_band_gap_eV": 4.81, "p_type_limit_above_valence_band_eV": 1.69, "n_type_limit_below_conduction_band_eV": 0.29, "growth_for_these_limits": "the best for each doping", "are_only_lower_bounds": true}, "ground_state": {"method": "r²SCAN", "program": "our DFT code", "energy_above_hull_meV_per_atom": 33, "magnetic_order": "none"}, "notes_on_the_results": {"notes": ["Aligned by the mean electrostatic potential, HSE06's valence-band top lies 0.76 eV below r²SCAN's, and its conduction-band bottom 0.40 eV above r²SCAN's, whose gap is 3.65 eV with the supercell's settings. These values leave out spin–orbit coupling, which narrows the ground state's gap by 0.10 eV. HSE06 can make a gap this wide too narrow, and both limits too hopeful. In our tests the limits were up to 0.7 eV too hopeful in main-group oxides and nitrides, and the gaps fell shortest in salts, while those of titanates and a tantalate were about right. The chemical potentials are bounded by the crystal's competing phases, calculated in our DFT code with r²SCAN at 0 K, and by O₂ at 1000 K and 1 bar, with free energies from CODATA and the NIST-JANAF tables. Any lower form of its own formula is ignored. These energies put the crystal 33 meV per atom above its competing phases of other formulas, so it is taken as level with them, which narrows the chemical potentials' range or fixes them.", "p-type limit: 1.69 eV, counted from the valence-band top into the gap. With the Fermi level there, W on Mg (4+) costs nothing. This is with chemical potentials, counted from the elements at 0 K, of −4.85 eV for Mg, −6.68 eV for W and −1.10 eV for O, in equilibrium with O₂ gas at 1000 K and 1 bar, solid MgO from the Materials Project and solid MgWO₄ from the Materials Project.", "In that growth, with the Fermi level at the valence-band top, the formation energies, in the order in which the donors would pin it, are −6.75 eV for W on Mg (4+), −3.01 eV for the O vacancy (2+), −3.98 eV for W on Mg (3+, spin 1/2), −2.52 eV for interstitial Mg (2+), −4.84 eV for Mg on O (4+), −6.45 eV for interstitial W (6+), −5.30 eV for the WO₆ vacancy (6+), −3.65 eV for interstitial W (5+, spin 1/2), −5.44 eV for W on O (8+), −4.11 eV for W on O (7+, spin 1/2), −3.00 eV for W on O (6+), −0.88 eV for Mg on O (3+, spin 1/2), −0.57 eV for W on O (5+, spin 1/2), 2.16 eV for W on O (4+, spin 1), 3.71 eV for O on W (5+, spin 1/2), 4.25 eV for O on W (4+, spin 1), 2.24 eV for Mg on O (2+), 1.35 eV for interstitial Mg (+, spin 1/2), 2.79 eV for O on Mg (2+), 5.12 eV for W on O (3+, spin 1/2), 5.13 eV for O on W (3+, spin 1/2), 3.20 eV for O on Mg (+, spin 1/2), 7.86 eV for O on W (2+), 8.39 eV for W on O (2+), 9.35 eV for O on W (+, spin 1/2) and 12.05 eV for W on O (+, spin 1/2). W on Mg (4+) has 6 O at 1.82 to 2.02 Å, where Mg had 6 O at 2.01 to 2.22 Å.", "n-type limit: 0.29 eV, counted from the conduction-band bottom into the gap. With the Fermi level there, the Mg vacancy (2−) costs nothing. By HSE06's edges that is too near the edge to tell whether n-type doping is hindered. This is with chemical potentials, counted from the elements at 0 K, of −2.62 eV for Mg, 0.00 eV for W and −3.33 eV for O, in equilibrium with elemental W, solid MgO from the Materials Project and solid MgWO₄ from the Materials Project.", "In that growth, with the Fermi level at the conduction-band bottom, the formation energies, in the order in which the acceptors would pin it, are −0.59 eV for the Mg vacancy (2−), 1.19 eV for Mg on W (4−), 0.70 eV for interstitial O (2−), 2.47 eV for O on Mg (4−), 4.68 eV for the W vacancy (6−), 3.11 eV for Mg on W (3−, spin 1/2), 3.29 eV for O on Mg (3−, spin 1/2), 6.17 eV for the W vacancy (5−, spin 1/2), 9.22 eV for O on W (6−), 9.91 eV for O on W (5−, spin 1/2), 4.12 eV for O on Mg (2−), 2.56 eV for the Mg vacancy (−, spin 1/2), 10.72 eV for O on W (4−), 3.25 eV for interstitial O (−, spin 1/2), 11.64 eV for O on W (3−, spin 1/2), 7.17 eV for O on Mg (−, spin 1/2), 14.37 eV for O on W (2−, spin 1) and 16.47 eV for O on W (−, spin 1/2). For O on W (8−) there is only a rough estimate from PBEsol, by which it would pin the Fermi level later. Around the Mg vacancy (2−), its 6 nearest O (at first 2.01 to 2.22 Å away) move about 0.15 Å outwards.", "O on Mg (4+) and O on Mg (3+) are left out, since each doesn't hold that charge here, and takes electrons from the valence band or from distant atoms. Mg on O (+), Mg on O (2−), Mg on O (−), W on O (2−) and W on O (−) are left out, since each doesn't hold that charge here, and gives electrons to the conduction band or to distant atoms. Whether a defect holds a charge was tested only in PBEsol or r²SCAN, so a state that is left out might be held with the Fermi level between r²SCAN's band edge and HSE06's. The n-type limit lies beyond r²SCAN's own band edge, so such a state could pin the Fermi level sooner. A hole or an electron in a wide orbital that is made of a band's own states is taken to move with that band's edge from r²SCAN to HSE06. The formation energies above include that change, which is 0.40 eV for Mg on O (3+, spin 1/2).", "A self-trapped electron in the perfect crystal, which isn't counted here, costs nothing with the Fermi level 0.83 eV below the conduction-band bottom, so by this method it pins the Fermi level there first."]}, "run_times": {"this_property": ["Our DFT code, r²SCAN single point (20 atoms, 54 k-points): 12 s on 4 vCPUs (AMD EPYC).", "Our DFT code, HSE06 single point with band energies (20 atoms, 3×3×3 k-mesh, bands at 5 k-points): 60 s on 16 vCPUs (AMD EPYC).", "Our DFT code, r²SCAN single point with band energies (20 atoms, 108 k-points, bands at 4 k-points): 12 s on 4 vCPUs (AMD EPYC).", "Our DFT code, r²SCAN DFPT Γ-point phonons, permittivity and Born charges with their ground state (20 atoms, 54 k-points, further k-points of its own for the field's response): 34 s on 16 vCPUs (AMD EPYC).", "pydefect, finite-size charge corrections, 155 runs: 2 to 4 s each on 4 vCPUs, summing to 6.0 min.", "Its runs, timed or not, include those on the perfect crystal, and any on an element, but not those behind its hull of competing phases."]}}